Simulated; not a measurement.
{"formula": "Rb3Ca2PaS6", "space_group": "C2/m", "property": "orbital make-up of the electronic states", "method": {"name": "r²SCAN+rVV10, with Löwdin's projections of the states", "program": "our DFT code", "known_error": "In our tests on 61 crystals, our DFT code and VASP agreed within 0.05 eV on a centre and 1 point on a share nine times in ten, but another choice of orbitals often changes a share by 10 to 60% of itself, and typically moves a centre by 0.1 eV, or by 0.3 for an early metal's d and 0.7 for a metal's p."}, "notes": ["Our DFT code projects the states on free atoms' orbitals, made orthogonal by Löwdin's method, and our own script averages over energy, so counts and shares are approximate.", "A shell's centre is the mean energy of the middle 80% of its filled states, over all its element's atoms, and its marks are the means around their 10% and 90% points. Its count includes its share of the bonds, so a formally empty shell has one too.", "Energies are from the valence-band top, and states are counted down to −12 eV, or −17 for Rb 4p, Pa 6d and S 3p. A shell may have gaps between its marks, so its centre is a mean and needn't be a level. Weight in a distant band can pull a mark far out, and the centre too.", "In reality the 5f states of Pa are much changed by spin–orbit coupling and by correlation, which are left out, so their figures are only a rough guide.", "The shares of the highest filled and the lowest empty state are means over any states that are degenerate with them. Those within 0.3 eV can differ, since a flatter band nearby can outweigh that state.", "The rest of the states lies in shells that aren't named, such as most elements' outer s, or in no orbital, as between the atoms. Most metals' empty p shells aren't projected on, so their neighbours' counts and shares take in part of that weight.", "The empty d shell of Ca is projected on for the shares, and not for the counts.", "The d shells of Ca and Pa are wide enough to take in part of the neighbours' states, so their weight in the filled states can be too high.", "These states are calculated without spin–orbit coupling, which would split Rb 4p.", "The remaining notes are on the crystal's structure and ground state.", "Few compounds of Pa have been made, so a missing competing phase is likelier than usual.", "The gap in r²SCAN+rVV10 is typically 20 to 30% too narrow, by our tests.", "With spin–orbit coupling a gap in r²SCAN+rVV10 is usually too narrow, so it needn't be nearer the real one than the gap without."], "structure": {"cell": {"a": 7.111, "b": 12.304, "c": 7.938, "beta": 107.28}, "sites": [["Rb", "2a", 0, 0, 0], ["Rb", "4g", 0, 0.3265, 0], ["Ca", "4h", 0, 0.166, 0.5], ["Pa", "2d", 0, 0.5, 0.5], ["S", "4i", 0.2533, 0, 0.6967], ["S", "8j", 0.2213, 0.3433, 0.694]], "relaxed_in": "r²SCAN+rVV10", "starting_structure": "a calculated one from the Alexandria database"}, "values": {"filled_shells": {"Rb 4p": {"electrons_per_atom": 6.0, "centre_eV": -9.84, "lower_mark_eV": -10.5, "upper_mark_eV": -9.5}, "Pa 6d": {"electrons_per_atom": 2.8, "centre_eV": null, "lower_mark_eV": null, "upper_mark_eV": -1.3}, "Pa 5f": {"electrons_per_atom": 1.7, "centre_eV": -0.6, "lower_mark_eV": -2.4, "upper_mark_eV": -0.3}, "S 3p": {"electrons_per_atom": 5.0, "centre_eV": -1.01, "lower_mark_eV": -2.1, "upper_mark_eV": -0.2}}, "shares_within_0.3_eV_of_the_valence_band_top_percent": {"S 3p": 88, "Pa 5f": 5, "Ca 3d": 4, "the rest": 3}, "shares_within_0.3_eV_of_the_conduction_band_bottom_percent": {"Pa 5f": 94, "Ca 3d": 2, "S 3p": 2, "the rest": 2}, "shares_of_the_highest_filled_state_percent": {"S 3p": 96, "Ca 3d": 1, "the rest": 3}, "shares_of_the_lowest_empty_state_percent": {"Pa 5f": 96, "Ca 3d": 2, "the rest": 2}}, "ground_state": {"method": "r²SCAN+rVV10", "program": "our DFT code", "energy_above_hull_meV_per_atom": 0, "magnetic_order": "none"}, "notes_on_the_results": {"notes": ["Part of Pa 6d lies far down, among the s bands, which pull its lower mark down to −11.1 eV, and can pull its centre too, which comes out at −3.47 eV, so neither is given as a value.", "The highest energy at which Rb 4p holds most of the states is −9.25 eV, and the next band begins 6.65 eV above that."]}, "run_times": {"this_property": ["Our DFT code, r²SCAN+rVV10 single point with density of states, 2 runs (12 atoms, 100 k-points, 800-point k-mesh for the density of states): 31 to 32 s each on 16 vCPUs (AMD EPYC).", "Of these, the runs added for the analysis of the shells (methods run: r²SCAN+rVV10) used 8.5 vCPU-minutes.", "Of these, the runs added for the analysis of the band edges (methods run: r²SCAN+rVV10) used 8.3 vCPU-minutes.", "A calculation may also rest on runs that weren't added for it."]}}